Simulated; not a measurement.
{"formula": "La2RuZn", "space_group": "P2_1/m", "property": "Mössbauer parameters", "of": {"nucleus": "99Ru"}, "method": {"name": "r²SCAN", "program": "dft", "known_error": "In our tests its isomer shifts missed 11 measured ones by 0.06 mm/s on average, of a range of 1.9."}, "notes": ["The parameters are for atoms at rest. Velocities are for the γ ray of 89.4 keV. The coupling is eQVzz, for the excited level's tabulated quadrupole moment Q of +231 mb (Stone, IAEA, INDC(NDS)-0833, 2021).", "The isomer shift is against Ru metal, from the density at the nucleus by a straight line that is fitted to the measured shifts of 11 sites. Four of those are complex ions, which we calculated in salts of our own choice. We haven't compared this nucleus's calculated couplings with measured ones."], "values": {"sites": {"Ru": {"isomer_shift_mm_per_s": 0.08, "quadrupole_coupling_mm_per_s": -0.52, "Vzz_1e21_V_per_m2": -6.72, "asymmetry": 0.34, "Vzz_axis": "at 49° to its shortest bond (to Zn)"}}}, "structure": {"cell": {"a": 6.233, "b": 4.042, "c": 8.605, "beta": 110.4}, "sites": [["La", "2e", 0.1842, 0.25, 0.4071], ["La", "2e", 0.7288, 0.25, 0.9524], ["Ru", "2e", 0.1105, 0.25, 0.7784], ["Zn", "2e", 0.6472, 0.25, 0.284]], "relaxed_in": "r²SCAN", "starting_structure": "a calculated one from the Open Quantum Materials Database"}, "ground_state": {"method": "r²SCAN", "program": "dft", "energy_above_hull_meV_per_atom": 68, "magnetic_order": "none"}, "notes_on_the_results": {"notes": ["By Löwdin's projections, Ru's d orbitals hold 7.64 electrons, and dxy + dx²−y² − (dxz + dyz)/2 − dz² is +0.01, with z along the axis of Vzz. These counts move charge from anions to cations, so they compare only between sites with like neighbours, and to about 0.03 electron. A positive imbalance makes Vzz more positive, but uneven p orbitals, which aren't counted, often outweigh it."]}, "run_times": {"this_property": ["r²SCAN single point with electric field gradients, 2 runs (8 atoms): 21 s (968 k-points) and 36 s (1,950 k-points) on 16 vCPUs (AMD EPYC).", "r²SCAN single point (8 atoms, 420 k-points): 15 s on 16 vCPUs (AMD EPYC).", "Together these used 19 vCPU-minutes."]}}